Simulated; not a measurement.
{"material": "amorphous Hf₈₄Zr₁₆ oxide", "family": "amorphous high-κ oxides", "design": {"base": "Hf", "second": "Zr", "second_percent": 16, "third": null, "third_percent": 0, "fourth": null, "fourth_percent": 0, "nitrogen": 0}, "nominal_atomic_percent": {"Hf": 28.0, "O": 66.67, "Zr": 5.33}, "method": "One cell of this glass, which learned potentials quenched from the melt and DFT then relaxed. One cell's values scatter about the glass's. Springs kept the hot anions from pairing. So fast a quench leaves more disorder than a real glass has, and the composition may really crystallise or unmix. VASP then calculated the cells in r²SCAN+rVV10 at one k-point, without spin. A cell counts as relaxed if no force is over 0.15 eV/Å. A learned potential proposes how the ions follow a strain or a field, and directions in which it slides are pinned. That can leave one cell's modulus a fifth too high. The moduli are Voigt's averages, an upper bound. Neighbours are counted within 1.32 times the cation's usual distance to its three nearest anions, and their means are over the cations. The mean bond length averages each kind of bond's median. The formation energy is from the elements' crystals and molecules, whose runs had their own cutoff and k-meshes, with no correction. The electrons' responses are plain r²SCAN's. The spectrum is of independent electrons on a finer mesh, with the empty bands raised by HSE06's shift. Tauc's line is fitted where α is 30,000 to 200,000 per cm, and no gap is given where it ends well below the cells' lowest transitions. The index is at 633 nm, from ε∞ in a finite field, with that spectrum's dispersion.", "check_against_measurements": {"summary": "Against measurements on dense films and bulk glasses of oxides and oxynitrides, this method's mean error, and its root-mean-square error in a change, were: density 1% low and 5% (45 cases); Young's modulus 18% low and 21% (29 cases); index 1% high and 3% (34 cases); dielectric constant κ 3% low and 37% (76 cases); Tauc gap 13% low and 23% (31 cases, and 1 with no value). Over amorphous materials of all sorts, they were 1% high and 2% for 50 bond lengths, and 1% high and 13% for 53 coordination numbers. No formation energy or thermal conductivity was compared.", "properties": {"density": {"bar": "met", "least_change_taken_as_resolved": "12%"}, "Young's modulus": {"bar": "missed, with an error in a change of 21% (23% among films), against a bar of 11% and 64% for predicting no change", "least_change_taken_as_resolved": "26%"}, "refractive index": {"bar": "missed, with an error in a change of 4.1% among films, against a bar of 3.5% and 19% for predicting no change", "least_change_taken_as_resolved": "7%"}, "dielectric constant κ": {"bar": "missed, with an error in a change of 37% (45% among films), against a bar of 15% and 90% for predicting no change", "least_change_taken_as_resolved": "57%"}, "Tauc gap": {"bar": "missed, with an error in a change of 23%, against a bar of 9% and 39% for predicting no change", "least_change_taken_as_resolved": "26%"}, "mean bond length": {"bar": "missed, with an error in a change of 2.7% among films, against a bar of 2% and 22% for predicting no change", "least_change_taken_as_resolved": "4%"}, "mean coordination number": {"bar": "missed, with an error in a change of 13% (15% among films), against a bar of 10% and 69% for predicting no change", "least_change_taken_as_resolved": "17%"}}}, "atoms_in_the_cell": {"Hf": 28, "O": 66, "Zr": 5}, "density_g_per_cm3": 9.017, "youngs_modulus_gpa": 154.931, "mean_coordination": 6.455, "mean_bond_length_angstrom": 2.112, "formation_energy_ev_per_atom": -3.727, "static_dielectric_constant": 21.36, "refractive_index": 2.13, "tauc_gap_ev": 5.453, "bulk_modulus_gpa": 160.776, "shear_modulus_gpa": 57.836, "electronic_dielectric_constant": 4.399, "hse06_gap_between_levels_at_gamma_ev": 5.338, "failures": [], "structure_from_the_learned_potential": {"cubic_cell_side_angstrom": 10.648, "positions_angstrom": {"Hf": [[3.989, 3.325, 0.419], [5.068, 0.955, 2.211], [6.771, 1.977, 7.745], [5.652, 8.714, 3.642], [7.755, 7.561, 6.055], [3.261, 5.655, 8.77], [5.426, 10.551, 9.851], [2.353, 2.877, 3.134], [2.144, 8.74, 8.792], [5.558, 4.453, 5.849], [10.465, 2.35, 8.383], [9.15, 4.63, 5.519], [4.919, 7.071, 0.416], [10.355, 5.666, 8.353], [0.245, 7.699, 0.819], [2.249, 3.977, 6.154], [10.479, 1.556, 4.711], [3.664, 7.712, 5.793], [0.58, 8.726, 5.726], [8.867, 10.134, 7.628], [7.939, 7.827, 10.04], [4.442, 5.165, 3.096], [2.493, 9.48, 2.197], [9.004, 9.125, 3.203], [3.063, 1.591, 8.542], [3.074, 0.305, 5.113], [10.641, 3.749, 1.109], [6.934, 4.707, 9.546]], "O": [[6.228, 2.564, 5.76], [9.614, 3.936, 7.371], [1.012, 10.345, 4.597], [10.405, 7.901, 3.96], [5.104, 0.395, 4.238], [3.311, 7.427, 7.721], [1.614, 2.67, 7.504], [6.065, 8.584, 10.207], [6.043, 3.528, 0.294], [1.263, 1.2, 9.549], [3.171, 7.34, 10.128], [8.841, 7.666, 1.507], [8.503, 6.024, 9.247], [0.31, 2.798, 3.012], [5.225, 5.856, 9.346], [8.535, 4.186, 1.342], [7.041, 9.996, 3.08], [6.387, 4.752, 3.493], [1.993, 3.186, 1.111], [1.795, 7.1, 5.254], [1.852, 2.104, 4.984], [0.224, 5.742, 1.531], [4.57, 6.21, 4.829], [3.645, 1.274, 6.69], [10.188, 1.127, 6.689], [9.472, 0.728, 9.095], [5.775, 8.388, 5.682], [2.369, 4.958, 3.191], [6.91, 6.266, 0.515], [1.554, 5.322, 7.647], [3.527, 10.182, 8.969], [6.532, 0.621, 0.709], [0.584, 4.596, 5.173], [3.538, 8.962, 4.062], [7.038, 0.062, 8.702], [3.239, 3.629, 9.269], [4.331, 2.964, 2.432], [0.328, 9.121, 7.74], [3.938, 4.878, 7.002], [10.562, 9.685, 1.894], [4.442, 9.526, 1.678], [10.641, 3.997, 9.734], [9.524, 9.047, 10.157], [2.858, 0.771, 2.899], [7.89, 8.304, 7.965], [9.332, 5.487, 3.672], [3.844, 3.725, 4.76], [7.563, 7.618, 3.888], [9.091, 9.114, 5.704], [6.348, 4.051, 7.753], [7.905, 2.798, 9.338], [4.072, 5.287, 1.064], [7.634, 0.583, 6.418], [9.703, 1.806, 0.851], [0.635, 7.053, 9.578], [1.614, 9.375, 0.16], [6.797, 2.071, 2.699], [5.125, 1.695, 8.763], [2.554, 9.419, 6.432], [4.066, 1.271, 0.355], [7.311, 5.584, 5.876], [1.766, 7.643, 2.262], [5.32, 7.069, 2.449], [8.784, 2.759, 4.879], [9.114, 0.435, 3.805], [9.629, 6.521, 6.575]], "Zr": [[7.234, 1.222, 4.494], [7.72, 5.85, 2.46], [7.701, 2.327, 0.841], [10.574, 0.122, 0.052], [0.742, 6.111, 3.62]]}}, "structure_relaxed_by_dft": {"cubic_cell_side_angstrom": 10.623, "positions_angstrom": {"Hf": [[3.978, 3.317, 0.418], [5.044, 0.939, 2.205], [6.756, 1.984, 7.718], [5.62, 8.692, 3.637], [7.724, 7.55, 6.041], [3.247, 5.648, 8.777], [5.421, 10.528, 9.807], [2.356, 2.872, 3.138], [2.132, 8.732, 8.776], [5.543, 4.451, 5.837], [10.439, 2.339, 8.36], [9.128, 4.622, 5.501], [4.898, 7.089, 0.422], [10.335, 5.648, 8.327], [0.252, 7.671, 0.811], [2.251, 3.974, 6.151], [10.46, 1.549, 4.688], [3.662, 7.689, 5.797], [0.576, 8.691, 5.708], [8.855, 10.111, 7.605], [7.915, 7.806, 10.017], [4.441, 5.154, 3.072], [2.427, 9.47, 2.243], [8.97, 9.096, 3.198], [3.058, 1.588, 8.532], [3.078, 0.304, 5.113], [10.618, 3.733, 1.103], [6.919, 4.707, 9.527]], "O": [[6.214, 2.563, 5.738], [9.586, 3.92, 7.345], [1.04, 10.297, 4.534], [10.369, 7.874, 3.953], [5.089, 0.376, 4.232], [3.264, 7.406, 7.711], [1.61, 2.66, 7.49], [6.052, 8.578, 10.182], [6.026, 3.519, 0.288], [1.26, 1.174, 9.523], [3.156, 7.347, 10.114], [8.817, 7.639, 1.504], [8.499, 6.01, 9.236], [0.308, 2.791, 3.006], [5.218, 5.872, 9.313], [8.51, 4.185, 1.314], [7.013, 9.97, 3.058], [6.385, 4.739, 3.487], [1.991, 3.185, 1.111], [1.793, 7.074, 5.243], [1.855, 2.091, 4.985], [0.225, 5.723, 1.518], [4.568, 6.199, 4.816], [3.659, 1.283, 6.68], [10.174, 1.11, 6.667], [9.445, 0.723, 9.078], [5.75, 8.374, 5.693], [2.378, 4.957, 3.175], [6.879, 6.258, 0.51], [1.555, 5.296, 7.63], [3.531, 10.157, 8.947], [6.513, 0.609, 0.705], [0.584, 4.565, 5.16], [3.52, 8.937, 4.076], [7.029, 0.066, 8.665], [3.232, 3.621, 9.239], [4.327, 2.966, 2.425], [0.307, 9.106, 7.718], [3.933, 4.893, 6.993], [10.558, 9.649, 1.902], [4.408, 9.49, 1.703], [0.003, 3.989, 9.705], [9.512, 9.009, 10.146], [2.87, 0.79, 2.897], [7.868, 8.279, 7.951], [9.317, 5.469, 3.654], [3.835, 3.716, 4.743], [7.533, 7.604, 3.887], [9.068, 9.091, 5.681], [6.333, 4.052, 7.732], [7.894, 2.8, 9.314], [4.057, 5.284, 1.037], [7.624, 0.59, 6.395], [9.683, 1.804, 0.846], [0.652, 7.035, 9.539], [1.615, 9.347, 0.173], [6.77, 2.065, 2.686], [5.118, 1.709, 8.754], [2.535, 9.4, 6.431], [4.053, 1.264, 0.351], [7.296, 5.579, 5.865], [1.754, 7.615, 2.276], [5.3, 7.05, 2.445], [8.775, 2.747, 4.866], [9.097, 0.42, 3.8], [9.625, 6.509, 6.547]], "Zr": [[7.216, 1.225, 4.481], [7.71, 5.833, 2.444], [7.672, 2.317, 0.832], [10.548, 0.116, 0.053], [0.747, 6.093, 3.611]]}}, "run_times": ["melt and quench on the learned potential PET-MAD-S 1.6 (with VASP's single points, to correct its pressure), 6 runs (99 to 102 atoms): 6,706 to 7,341 s each on 4 vCPUs (AMD EPYC).", "r²SCAN+rVV10 relaxation in VASP, 6 runs (99 to 102 atoms): 318 to 1,533 s each on 16 vCPUs (AMD EPYC).", "r²SCAN response to a field in VASP, 4 runs (99 to 102 atoms): 930 to 1,986 s each on 16 vCPUs (AMD EPYC, Intel Xeon).", "r²SCAN+rVV10 force constants in VASP, 4 runs (99 to 102 atoms): 448 to 720 s each on 16 vCPUs (AMD EPYC).", "r²SCAN+rVV10 elastic constants in VASP, 6 runs (99 to 102 atoms): 886 to 2,136 s each on 16 vCPUs (AMD EPYC, Intel Xeon).", "HSE06 levels in VASP, 4 runs (99 to 102 atoms): 185 to 259 s each on 16 vCPUs (AMD EPYC).", "r²SCAN optical spectrum in VASP, 4 runs (99 to 102 atoms): 508 to 580 s each on 16 vCPUs (AMD EPYC, Intel Xeon)."]}